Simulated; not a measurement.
{"material": "A free film of β (C2/m) Ga2O3 with (-201) faces, 6 layers of cations thick, in a 2×1 cell, at its crystal's own lattice, with 6 × (H2O taken up) on each face of the cell", "series": ["A free film of β (C2/m) Ga2O3 with (-201) faces, 6 layers of cations thick, in a 2×1 cell, at its crystal's own lattice, with n × (H2O taken up) on each face of the cell. What changes is the number n.", "A free film of β (C2/m) Ga2O3 with (-201) faces, 6 layers of cations thick, in a 2×1 cell, at its crystal's own lattice, with both faces ended alike. What changes is the ending."], "method": "Plane-wave PAW DFT in VASP 6.6.1, with static nuclei and a 600 eV cutoff, on a neutral periodic film of Ga24O48H24 with 14 Å of vacuum and a dipole correction. It was cut from the crystal's r²SCAN+rVV10 structure (indexed on a cell of 12.246, 3.042 and 5.813 Å at 90.0°, 103.8° and 90.0°), with a face of 6.084 × 7.527 Å at 78.3°. Energies are on a 2×2 k-mesh that is shifted off Γ. Levels are on a 3×2 one with Γ, which can miss a band's edge, and so are HSE06's energies, as differences from r²SCAN+rVV10's. One-shot HSE06 is HSE06's energy and levels on r²SCAN+rVV10's orbitals, without self-consistency. There is no vibrational energy, substrate or electrode. The learned potential PET-MAD, with an electrostatic term of ours, relaxed 1194 arrangements of a face on 1 cut of the crystal, with the inside held, and then 48 whole films. With its steps, r²SCAN+rVV10 relaxed 3 structures, and this is the lowest that keeps the phase. The others ended +0.02 and +0.03 eV from it. No larger cell was searched, and no other phase unless the film fell into it. Its cations were cut only as they can be in the face's smallest cell. Every atom was free, with no symmetry. The other functionals' values are single points on that structure and on its crystal's. By our own marks, a film keeps its phase if at most a twentieth of its middle layers' bonds break, as few are new, and as vectors they lie within 0.35 Å of the crystal's on average. A bond that moves by over 1.2 Å counts as broken.", "known_errors": ["r²SCAN+rVV10's adsorption energies of water, with no vibrations, against 10 heats measured on oxides' powders: 39% off on average (our mark is 25%), and 10 are too large in size; the changes between them are 59% off (mark 50%), and 26 of 33 go the right way. This missed our marks.", "r²SCAN+rVV10's adsorption energies of water and ammonia, with no vibrations, against 6 from thermal desorption off single faces of TiO2 and MgO: 24% off on average (our mark is 25%), and 5 are too large in size; the changes between them are 40% off (mark 50%), and 6 of 6 go the right way. This met our marks.", "r²SCAN+rVV10's surface energies with water, against 7 measured on powders: 62% off on average (our mark is 25%), and 0 are too large in size; the changes between them are 92% off (mark 50%), and 13 of 17 go the right way. This missed our marks.", "The crystals' ionisation energies in HSE06, one-shot or self-consistent, against 9 from photoemission on oxides and GaN: 7% off on average (our mark is 10%), and 3 are too large in size; the changes between them are 71% off (mark 50%), and 24 of 27 go the right way. This missed our marks.", "A search with twice the effort, from another seed, found a lower form, by over 0.02 J/m², in 3 of 34 films with an ending or moved ions that keep their phase. The largest gain was 0.09 J/m², or 8% of their mean surface energy.", "The records give the forms so found, but a film with no such start may have missed as much.", "With hydrogen on the faces, the levels depend on which of several nearly tied arrangements is lowest. In 33 of our first 94 watered films with several forms, those within 0.1 eV of each other differed by over 0.5 eV in the vacuum's step, and by up to 1.9 eV, or 30% of an ionisation energy.", "In PBEsol, Quantum ESPRESSO's energies for each area differ from VASP's by 1.1% on average, in 82 of our bare films.", "On average over the 11 of our bare Ga2O3 films that had both, one-shot HSE06 differs from self-consistent HSE06 by 0.3% in the energy for each area, +0.09 eV (+1.2%) in the ionisation energy and +0.02 eV (+0.5%) in the gap."], "doubts": ["Some of these results are doubtful; see the notes after them."], "thickness_at_the_crystal's_density_nm": 1.41, "r²SCAN+rVV10_phase": "Of the 56 bonds that its middle has as cut, it has broken 0, and it has made 0 new. As vectors they lie 0.02 Å from the crystal's. The coordination there is 4.9. So it keeps its phase.", "energies": {"about": "The film's energy over that of its crystal and the gases, for the area of its two faces, so it's their mean. The cell takes up 12 H2O, as free molecules at 0 K.", "surface_energy_J_per_m2": {"r²SCAN+rVV10": -1.167, "r²SCAN": -1.141, "PBEsol": -1.267, "LDA": -1.768, "one-shot HSE06": -1.007}, "the_compound's_usual_phase": "β (C2/m)", "the_film's_energy_over_that_phase's_crystal_and_the_gases_meV_per_cation": {"r²SCAN+rVV10": -272.1, "r²SCAN": -266.1, "PBEsol": -295.6, "LDA": -412.5, "one-shot HSE06": -235.0}, "coverage": "13.38 × (H2O taken up) per nm²", "energy_of_the_change_from_the_bare_film_eV": {"for": "each (H2O taken up)", "r²SCAN+rVV10": -1.147, "r²SCAN": -1.036, "PBEsol": -1.018, "LDA": -1.326, "one-shot HSE06": -0.911, "methods_agree_on_the_sign": "yes"}}, "r²SCAN+rVV10_stress": {"about": "The film's stress beyond its crystal's, as the mean of its two faces. It's positive where a face would shrink, and x is along the cell's first axis.", "surface_stress_N_per_m": {"xx": 0.78, "yy": 0.4, "xy": 0.04}}, "levels_eV": {"the_top's_vacuum_over_the_bottom's": {"r²SCAN+rVV10": -0.01, "r²SCAN": -0.01, "PBEsol": -0.01, "LDA": -0.01}, "about_the_edges": "Against the vacuum beside each face. The film's own edges are its last filled and first empty levels, wherever in the film they lie. The crystal's edges are those of the bulk, placed by the mean potential at the middle layers' cations, so they leave out surface states and confinement.", "the_film's_own_edges": {"r²SCAN+rVV10": {"top": {"ionisation_energy": 7.09, "electron_affinity": 3.74}, "bottom": {"ionisation_energy": 7.1, "electron_affinity": 3.75}, "gap": 3.35}, "one-shot HSE06": {"top": {"ionisation_energy": 7.94, "electron_affinity": 3.41}, "bottom": {"ionisation_energy": 7.94, "electron_affinity": 3.42}, "gap": 4.53}}, "the_crystal's_edges": {"r²SCAN+rVV10": {"top": {"ionisation_energy": 7.05, "electron_affinity": 4.11}, "bottom": {"ionisation_energy": 7.05, "electron_affinity": 4.11}, "gap": 2.94}, "one-shot HSE06": {"top": {"ionisation_energy": 7.89, "electron_affinity": 3.77}, "bottom": {"ionisation_energy": 7.9, "electron_affinity": 3.78}, "gap": 4.12}}, "change_in_the_crystal's_ionisation_energy_from_the_bare_film_as_the_faces'_mean": {"r²SCAN+rVV10": -1.27, "one-shot HSE06": -1.27, "methods_agree_on_the_sign": "yes"}}, "r²SCAN+rVV10_structure": {"about": "Coordinations are Hoppe's effective ones, with their weighted bond lengths. An anion's charge is Bader's, with its hydrogens'. A face's anions are those down to 1.2 Å under its outer layer of cations.", "space_group_within_0.05_A": "P-1", "its_cut_leaves_two_like_faces": true, "the_crystal": {"coordination": 4.9, "bond_A": 1.931, "bader_charge_e": 1.96, "anions": ["8 O on 3 cations at 1.89 Å, -1.30 e", "4 O on 4 cations at 2.01 Å, -1.31 e"]}, "layers_of_cations_from_the_top": {"coordination": [4.9, 4.9, 4.9, 4.9, 4.9, 4.9], "bond_A": [1.926, 1.928, 1.931, 1.931, 1.928, 1.926], "bader_charge_e": [1.95, 1.96, 1.95, 1.95, 1.96, 1.95]}, "each_face's_anions_and_any_foreign_ones_inside": {"top": ["4 O on 3 cations at 1.89 Å, -1.30 e", "2 OH on 1 cation at 1.84 Å, -0.66 e", "2 OH on 3 cations at 2.03 Å, -0.65 e", "4 OH2 on 0 cations, +0.00 e"], "bottom": ["4 O on 3 cations at 1.89 Å, -1.30 e", "2 OH on 1 cation at 1.84 Å, -0.66 e", "2 OH on 3 cations at 2.03 Å, -0.65 e", "4 OH2 on 0 cations, +0.00 e"]}, "cell_A": [[6.084, 0.0, 0.0], [1.521, 7.371, 0.0], [0.0, 0.0, 34.3]], "fractional_positions": {"H": "0.5656 0.4755 0.7965; 0.0651 0.4756 0.7964; 0.3849 0.5955 0.7704; 0.8846 0.5955 0.7703; 0.9260 0.2987 0.7565; 0.4260 0.2992 0.7565; 0.1680 0.8434 0.7520; 0.6670 0.8428 0.7519; 0.8194 0.1374 0.7411; 0.3177 0.1390 0.7411; 0.4340 0.2665 0.6942; 0.9340 0.2663 0.6941; 0.4645 0.1426 0.3060; 0.9645 0.1426 0.3060; 0.0803 0.2696 0.2589; 0.5795 0.2703 0.2589; 0.7314 0.5657 0.2482; 0.2308 0.5655 0.2482; 0.9723 0.1092 0.2435; 0.4722 0.1093 0.2435; 0.5138 0.8128 0.2297; 0.0136 0.8129 0.2297; 0.3332 0.9325 0.2035; 0.8330 0.9326 0.2035", "O": "0.4177 0.4805 0.7856; 0.9174 0.4805 0.7855; 0.8171 0.7855 0.7438; 0.3177 0.7852 0.7438; 0.9484 0.1939 0.7383; 0.4475 0.1944 0.7383; 0.0974 0.6096 0.6785; 0.5975 0.6096 0.6785; 0.9283 0.2900 0.6652; 0.4283 0.2901 0.6652; 0.2605 0.9592 0.6650; 0.7606 0.9592 0.6650; 0.8711 0.5169 0.6087; 0.3711 0.5170 0.6087; 0.2035 0.1884 0.6070; 0.7035 0.1884 0.6070; 0.5369 0.8539 0.6000; 0.0369 0.8538 0.6000; 0.9780 0.0903 0.5355; 0.4780 0.0903 0.5355; 0.1419 0.4344 0.5310; 0.6419 0.4344 0.5310; 0.8109 0.7581 0.5295; 0.3109 0.7581 0.5295; 0.0877 0.6511 0.4707; 0.5877 0.6511 0.4707; 0.7566 0.9747 0.4692; 0.2566 0.9747 0.4692; 0.9204 0.3188 0.4646; 0.4204 0.3188 0.4646; 0.3616 0.5554 0.4002; 0.8616 0.5554 0.4002; 0.6950 0.2207 0.3932; 0.1950 0.2207 0.3932; 0.5275 0.8922 0.3914; 0.0275 0.8922 0.3914; 0.6380 0.4498 0.3352; 0.1380 0.4498 0.3352; 0.9702 0.1191 0.3349; 0.4702 0.1191 0.3349; 0.8010 0.7993 0.3217; 0.3010 0.7993 0.3217; 0.9507 0.2139 0.2618; 0.4503 0.2142 0.2617; 0.0811 0.6234 0.2564; 0.5814 0.6232 0.2564; 0.4809 0.9277 0.2145; 0.9808 0.9278 0.2145", "Ga": "0.8151 0.7404 0.6910; 0.3152 0.7403 0.6909; 0.1443 0.4242 0.6377; 0.6443 0.4242 0.6377; 0.4872 0.0528 0.6365; 0.9873 0.0528 0.6365; 0.8161 0.7369 0.5837; 0.3161 0.7369 0.5837; 0.1989 0.2066 0.5529; 0.6989 0.2066 0.5528; 0.8703 0.5211 0.5006; 0.3703 0.5211 0.5006; 0.0282 0.8880 0.4995; 0.5282 0.8880 0.4995; 0.6995 0.2025 0.4473; 0.1995 0.2026 0.4473; 0.0823 0.6724 0.4165; 0.5823 0.6724 0.4165; 0.4113 0.3562 0.3637; 0.9113 0.3562 0.3637; 0.7543 0.9849 0.3624; 0.2543 0.9849 0.3624; 0.0833 0.6685 0.3092; 0.5833 0.6684 0.3092"}}, "notes_on_the_results": {"doubts": ["Some of its molecules are on no cation, and can turn at little cost, so its levels and the vacuum's step are those of just one of many nearly tied arrangements."]}, "run_times": ["a crystal's r²SCAN+rVV10 relaxation in VASP, with steps from PET-MAD (10 atoms): 616 s on 16 vCPUs (AMD EPYC).", "a search of the faces with the learned potential PET-MAD, 5 runs (30 to 96 atoms): 102 to 1,077 s each on 16 vCPUs (AMD EPYC, Intel Xeon).", "a film's r²SCAN+rVV10 relaxation in VASP, with steps from PET-MAD (30 atoms): 1,160 s on 16 vCPUs (Intel Xeon).", "a film's r²SCAN+rVV10 relaxation in VASP, with steps from PET-MAD, 3 runs (96 atoms): 1,298 to 1,694 s each on 32 vCPUs (AMD EPYC).", "relaxations with the learned potential PET-MAD (96 atoms): 46 s on 8 vCPUs (Intel Xeon).", "a film's single points in VASP, in r²SCAN+rVV10, r²SCAN, PBEsol and the LDA, with Bader's charges by critic2 (96 atoms): 2,337 s on 32 vCPUs (AMD EPYC).", "a film's one-shot HSE06 single point in VASP, after one in r²SCAN+rVV10 (96 atoms): 2,078 s on 32 vCPUs (Intel Xeon).", "a crystal's single points in VASP, in r²SCAN+rVV10, r²SCAN, PBEsol and the LDA, with Bader's charges by critic2, 2 runs (10 to 20 atoms): 281 to 570 s each on 16 vCPUs (AMD EPYC, Intel Xeon).", "a crystal's one-shot HSE06 single point in VASP, after one in r²SCAN+rVV10, 3 runs (10 to 20 atoms): 211 to 609 s each on 16 vCPUs (AMD EPYC, Intel Xeon).", "a film's single points in VASP, in r²SCAN+rVV10, r²SCAN, PBEsol and the LDA, with Bader's charges by critic2 (30 atoms): 724 s on 16 vCPUs (AMD EPYC).", "a film's one-shot HSE06 single point in VASP, after one in r²SCAN+rVV10 (30 atoms): 759 s on 16 vCPUs (AMD EPYC).", "a crystal's single points in VASP, in r²SCAN+rVV10, r²SCAN, PBEsol and the LDA, with Bader's charges by critic2 (10 atoms): 376 s on 8 vCPUs (Intel Xeon).", "a molecule's r²SCAN+rVV10 relaxation in VASP, and its single points in the other functionals (3 atoms): 457 s on 16 vCPUs (AMD EPYC)."]}